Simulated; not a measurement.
{"formula": "BaMg3Ag2", "space_group": "P6/mmm", "property": "electric field gradients and quadrupole couplings", "method": {"name": "r²SCAN", "program": "dft", "known_error": "In our tests on 74 crystals, 83 quadrupole couplings of various elements lay typically 10% from the measured ones, and within 25% four times in five, though small ones can be far off."}, "notes": ["The gradients are for atoms at rest. Vzz is the tensor's principal value of largest size. A coupling is the size of eQVzz/h, for the isotope's tabulated quadrupole moment Q (Stone, IAEA, INDC(NDS)-0833, 2021). A site's number counts its element's sites in the structure's order."], "caution": "Some of these results are doubtful; see the notes after them.", "values": {"sites": {"Ba1": {"Vzz_1e21_V_per_m2": 6.31, "asymmetry": 0.0, "isotope": "137Ba", "quadrupole_coupling_size_MHz": 36.0, "highest_NQR_line_MHz": 18.0}, "Ba2": {"Vzz_1e21_V_per_m2": 0.42, "asymmetry": 0.0, "isotope": "137Ba", "quadrupole_coupling_size_MHz": 2.37, "highest_NQR_line_MHz": 1.19}, "Mg1": {"Vzz_1e21_V_per_m2": -0.73, "asymmetry": 0.46, "Vzz_axis": "at right angles to c", "isotope": "25Mg", "quadrupole_coupling_size_MHz": 3.51, "highest_NQR_line_MHz": 1.01}, "Mg2": {"Vzz_1e21_V_per_m2": 1.07, "asymmetry": 0.11, "Vzz_axis": "at right angles to c", "isotope": "25Mg", "quadrupole_coupling_size_MHz": 5.16, "highest_NQR_line_MHz": 1.54}, "Ag": {"Vzz_1e21_V_per_m2": 7.04, "asymmetry": 0.1}}}, "structure": {"cell": {"a": 10.699, "c": 4.637}, "sites": [["Ba", "1a", 0, 0, 0], ["Ba", "2d", "1/3", "2/3", 0.5], ["Mg", "3f", 0.5, 0, 0], ["Mg", "6k", 0.3009, 0, 0.5], ["Ag", "6l", 0.1863, 0.3726, 0]], "relaxed_in": "r²SCAN", "starting_structure": "a calculated one from the Alexandria database"}, "ground_state": {"method": "r²SCAN", "program": "dft", "energy_above_hull_meV_per_atom": 6, "magnetic_order": "none"}, "notes_on_the_results": {"notes": ["At Ba1, Ba2 and Ag, a coarser mesh of k-points may change the gradient by up to a quarter, or by 0.04 × 10²¹ V/m² where it is small."]}, "run_times": {"this_property": ["r²SCAN single point with electric field gradients, 2 runs (18 atoms): 16 s (275 k-points) and 21 s (504 k-points) on 16 vCPUs (Intel Xeon)."]}}